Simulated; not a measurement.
{"step": "cyclo[CH2CH2CHCHCH2CHCHCH]* + O* → cyclo[CH2CHCHCHCH2CHCHCH]* + OH*", "face": "Rh(111)", "about": "Part of a network of reactions for the thermal atomic layer deposition of Rh on itself. The slab was cut from the crystal at rev-vdW-DF2's lattice (a = 3.811 Å), and is 6.6 Å thick, with its lowest 50% of atoms held. In rev-vdW-DF2's tests of this slab with Cl, CO and an adatom, a finer k-mesh than the energies' moved an energy of adsorption by up to 0.01 eV (0.6%), a wider cell (where the site was the same) by 0.04 eV (2.1%), and more held layers by 0.06 eV (3.0%), where the percentages are of those energies' mean size. The clean slab has no moment in rev-vdW-DF2, but r²SCAN+rVV10 has a magnetic state that is 3 meV an atom lower, which isn't used.", "method": "Plane-wave PAW DFT in our DFT code. rev-vdW-DF2 made the structures and vibrations, from starts that learned potentials proposed, and r²SCAN+rVV10, optB88-vdW and RPBE are single points on those structures. optB88-vdW is close kin to rev-vdW-DF2, so their agreement shows little, and RPBE has no dispersion, so it binds large fragments too weakly. A star marks what is adsorbed. Each fragment is alone in its cell on a clean face, where a film that grows is crowded and rough. Energies are electronic, with no zero-point energy unless they say so. The slab is Rh64, with its lowest 32 atoms held, in a cell of 1.01 nm² by 25 Å, with a dipole correction. Its k-mesh is 2×2 shifted for structures and 3×3 shifted for energies, which are extrapolated from a Gaussian smearing of 0.2 eV. Each energy had a search for lower electronic states. rev-vdW-DF2's also tested for a magnet, and the other methods have spin only where it found one. Wavenumbers are with the slab held still, so by the reduced mass the stretch of a bond to one of its atoms is too low, by up to about half where that atom is much the lighter. Reactants and products are each at their lowest found, and apart, from runs that aren't among those timed here. Atoms count as bonded within 1.22 times the sum of their covalent radii plus 0.1 Å, and hollows of different stacking aren't told apart.", "search": "The learned potential PET-MAD began 18 scans and 40 guesses with the bonds half made, and refined the lowest, which it also tried at 24 other places. Another learned potential climbed from 32 copies of the lowest tops. DFT tried 2 of the lowest paths, and a lower one may exist. Moves between sites and conformers are taken to be faster than the step. One calculator jumped between all these structures, which is the likely cause of any warning on its trajectory's energy.", "known_errors": ["Against 15 barriers of small molecules on Ru, Rh, Ir and NiAl, derived from measurements (three are those of functionals that match molecular beams, one of them RPBE), the mean absolute error was 0.41 eV (46% of the mean size) in rev-vdW-DF2, 0.50 (55%) in r²SCAN+rVV10, 0.35 (39%) in optB88-vdW and 0.16 (18%) in RPBE. On average rev-vdW-DF2 put the 7 from the gas 0.56 eV (77%) too low, the 5 splittings on the surface 0.29 eV (31%) too low and the 3 recombinations 0.28 eV (22%) too high. In rev-vdW-DF2, 29 differences between them of over 0.2 eV (0.87 on average) were 58% off, and 86% had the right sign. So rev-vdW-DF2 missed our pass mark (0.2 eV and 25%, with differences under 50% off and 85% right in sign). RPBE met it. Trends between faces are barely tested. No measured case had a halogen, a precursor or a large ligand, or was on Mo or a silicide.", "A random 162 steps were searched again on PET-MAD alone, about three times as hard and from another seed. In rev-vdW-DF2 its top was over 0.1 eV lower (about 14% of a typical barrier) in 24, and that much higher in 11. Only 10 of the lower ones were converged saddles that lead to the products, and those were at most 0.5 eV lower.", "As a test of the program alone, VASP made r²SCAN+rVV10 single points on the same structures for 1099 steps of smaller fragments without spin. Its barriers differed from our DFT code's by a mean 0.004 eV (0.6% of their mean size), and by at most 0.03."], "outcome": "The top is a saddle that was converged on DFT's forces, with a negative curvature along its mode. DFT relaxations from its two sides gave the structures before and after it. Those could stop at 0.05 eV/Å, so either may be a shelf and no true minimum.", "top_above_the_reactants_eV": {"rev-vdW-DF2": 1.2, "r²SCAN+rVV10": 1.26, "optB88-vdW": 1.28, "RPBE": 1.35, "range": "0.15 eV, 12% of their mean size (0.08 eV without RPBE)"}, "reaction_energy_eV": {"rev-vdW-DF2": -0.14, "r²SCAN+rVV10": -0.21, "optB88-vdW": -0.09, "RPBE": 0.05, "range": "0.26 eV, 212% of their mean size (0.12 eV without RPBE)", "signs": "differ, but only by RPBE's"}, "rates": {"about": "By transition-state theory, at kT/h over the highest in free energy of the top and the two sides, with no tunnelling, diffusion or count of equivalent paths. Where two fragments meet, a constant is per site, and is to be multiplied by both coverages. The adsorbate's atoms vibrate harmonically on a rigid slab, with imaginary modes and those under 50 cm⁻¹ raised to that, which understates the entropy of what is loosely bound.", "°C": [200, 300, 400], "forward": {"rev-vdW-DF2_zero_point_change_to_the_top_eV": -0.15, "rev-vdW-DF2_prefactor_over_the_top_at_300_°C_per_s": "6.0e+12", "log10_rate_constant_per_s": {"rev-vdW-DF2": [1.6, 3.6, 5.0], "r²SCAN+rVV10": [0.9, 3.1, 4.6], "optB88-vdW": [0.7, 2.9, 4.4], "RPBE": [0.0, 2.3, 3.9], "range": [1.6, 1.3, 1.1], "range_without_RPBE": [0.9, 0.7, 0.6]}}, "backward": {"rev-vdW-DF2_zero_point_change_to_the_top_eV": -0.12, "rev-vdW-DF2_prefactor_over_the_top_at_300_°C_per_s": "3.9e+12", "log10_rate_constant_per_s": {"rev-vdW-DF2": [-0.4, 1.9, 3.5], "r²SCAN+rVV10": [-1.8, 0.7, 2.5], "optB88-vdW": [-0.7, 1.6, 3.2], "RPBE": [0.0, 2.2, 3.7], "range": [1.8, 1.5, 1.2], "range_without_RPBE": [1.4, 1.2, 1.0]}}}, "in_rev-vdW-DF2": {"apart": {"cyclo[CH2CH2CHCHCH2CHCHCH]*": "C to 2 Rh; C to 1 Rh (×4)", "O*": "O to 3 Rh", "cyclo[CH2CHCHCHCH2CHCHCH]*": "C to 1 Rh (×6)", "OH*": "O to 3 Rh"}, "along_the_path": {"before": {"eV_against_the_top_on_the_structures_mesh": -1.07, "parting_C12–H13_Å": 1.13, "forming_H13–O20_Å": 3.08, "bonded": "C to 1 Rh (×5); O to 3 Rh"}, "top": {"eV_against_the_top_on_the_structures_mesh": 0.0, "parting_C12–H13_Å": 1.4, "forming_H13–O20_Å": 1.43, "bonded": "C to 1 Rh (×6); H to 1 Rh; O to 2 Rh"}, "after": {"eV_against_the_top_on_the_structures_mesh": -1.06, "parting_C12–H13_Å": 2.48, "forming_H13–O20_Å": 0.98, "bonded": "C to 1 Rh (×6); O to 2 Rh"}}, "at_the_top": {"bonds_to_the_slab_Å": {"C1–Rh(s)": [2.24], "C3–Rh(s)": [2.14], "C8–Rh(s)": [2.14], "C10–Rh(s)": [2.2], "C12–Rh(s)": [2.33], "H13–Rh(s)": [1.85], "C18–Rh(s)": [2.14], "O20–Rh(s)": [1.99, 2.0]}, "own_bonds_Å": {"C1–C3": 1.46, "C3–C5": 1.52, "C5–C8": 1.52, "C8–C10": 1.43, "C10–C12": 1.48, "C12–H13": 1.4, "C12–C15": 1.52, "C1–C18": 1.44, "C15–C18": 1.52}, "bader_charge_e": -0.78, "bader_charges_e": {"C1": -0.11, "C3": -0.07, "C5": 0.06, "C8": -0.07, "C10": -0.1, "C12": -0.15, "C15": 0.07, "C18": -0.08, "O20": -0.82}, "work_function_eV": {"clean": 5.43, "with_it": 4.23}, "d_band_centre_of_the_bonded_atoms_when_clean_eV": -1.77, "largest_move_of_a_slab_atom_Å": 0.15, "wavenumbers_cm-1": "1421i 91 99 128 192 216 227 270 316 327 344 362 370 397 471 520 549 589 652 676 721 778 794 826 847 860 865 918 960 976 994 1007 1057 1076 1135 1179 1205 1216 1234 1278 1289 1318 1330 1358 1379 1380 1405 1408 1419 1441 2770 2772 2844 2857 2880 2948 2951 2960 2963 2970", "structure_Å": "C1 0.00 0.00 2.05; H2 -0.92 -0.63 2.08; C3 1.23 -0.77 2.19; H4 1.01 -1.80 2.54; C5 2.44 -0.21 2.90; H6 3.13 -1.06 3.06; H7 2.15 0.13 3.92; C8 3.27 0.87 2.23; H9 4.34 0.69 2.35; C10 2.98 2.26 2.05; H11 3.90 2.89 2.07; C12 1.77 3.06 2.36; H13 1.53 4.29 1.73; H14 2.13 3.84 3.08; C15 0.54 2.43 2.99; H16 -0.15 3.26 3.21; H17 0.82 2.00 3.97; C18 -0.28 1.40 2.23; H19 -1.35 1.58 2.36; O20 1.48 5.70 1.55; Rh(s) 0.07 1.16 0.14; Rh(s) 1.50 -1.17 0.11; Rh(s) 2.89 1.15 0.14; Rh(s) 1.47 3.44 0.08; Rh(s) 2.83 5.86 0.08; Rh(s) 0.13 5.85 0.09"}}, "run_times": ["a search for a fragment's poses with the learned potential PET-MAD (83 atoms): 619 s on 16 vCPUs (AMD EPYC).", "a search for a step's saddles with the learned potential PET-MAD (84 atoms): 1,623 s on 16 vCPUs (AMD EPYC).", "rev-vdW-DF2 search for a saddle and its ends in our DFT code, with the learned potential PET-MAD choosing the steps (84 atoms): 2,971 s on 16 vCPUs (AMD EPYC).", "rev-vdW-DF2 relaxation of a slab in our DFT code (64 atoms): 27 s on 16 vCPUs (AMD EPYC).", "rev-vdW-DF2 single point on a slab in our DFT code, with a search for lower electronic states, 3 runs (64 to 84 atoms): 18 to 383 s each on 16 vCPUs (AMD EPYC).", "r²SCAN+rVV10 single point on a slab in our DFT code, with a search for lower electronic states, 2 runs (64 to 84 atoms): 101 to 240 s each on 16 vCPUs (AMD EPYC).", "optB88-vdW single point on a slab in our DFT code, with a search for lower electronic states, 2 runs (64 to 84 atoms): 40 to 82 s each on 16 vCPUs (AMD EPYC).", "RPBE single point on a slab in our DFT code, with a search for lower electronic states, 2 runs (64 to 84 atoms): 29 to 53 s each on 16 vCPUs (AMD EPYC).", "searches for saddles and their ends with a learned potential, and not DFT (84 atoms): 10 s on one shared H100.", "rev-vdW-DF2 force constants of an adsorbate by finite differences in our DFT code, 4 runs (84 atoms): 455 to 589 s each on 16 vCPUs (AMD EPYC)."]}